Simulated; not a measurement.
{"formula": "Sr2TeI2", "space_group": "P-3m1", "property": "lattice thermal conductivity", "of": {"temperature_K": 300}, "method": {"name": "the phonons' Boltzmann equation with three-phonon, four-phonon and isotope scattering, and wave-like tunnelling between branches, on forces from r²SCAN+rVV10", "program": "The DFT code, phono3py 4.13 and FourPhonon 1.3, with our own scripts for the force constants", "known_error": "In our test of r²SCAN+rVV10 near 300 K on 14 crystals of layers or chains, and none of molecules, it was typically a factor of 1.4 from the measured value, and mostly too high."}, "notes": ["The crystal is taken as perfectly ordered, and any mixing of its elements on one kind of site, as in a solid solution, would usually lower the conductivity, and greatly if their masses differ widely.", "The conductivity is a mean over directions, for the perfect lattice as it is at 0 K, whether or not that survives to this temperature.", "The force constants were fitted to the forces in 114 randomly displaced supercells, with Born charges found by perturbation theory with r²SCAN.", "Across weak bonds the value is the least sure: in three layered crystals, other random supercells moved it by 11 to 24%, and the ratio of the best direction to the worst by up to 37%.", "The strongest bonds set the cubic forces' share, which says little of a loosely held atom.", "The carriers' medians are weighted by the heat that each mode carries, and that of the free path needn't be the product of the other two. These medians follow whichever modes still carry the heat, so more scattering can raise them.", "The carriers' speed along a direction is only its part that way, and the figures that name no direction are of the mean.", "Branches are counted from the lowest at each wavevector.", "The phonons' mesh has 2,527 wavevectors, and a listed mode's share of the heat is that of all its equivalent wavevectors together. The modes nearest Γ also stand for the longer waves that the mesh misses, so their shares, and those of the lowest frequencies, depend on the mesh.", "Tunnelling between branches is in the conductivity, and is left out of the shares of the heat and of the medians.", "Wavevectors q are in the reciprocal axes of the conventional cell.", "The values leave out spin–orbit coupling.", "The remaining notes are on the crystal's structure and ground state.", "The gap in r²SCAN+rVV10 is typically 20 to 30% too narrow, by our tests.", "With spin–orbit coupling a gap in r²SCAN+rVV10 is usually too narrow, so it needn't be nearer the real one than the gap without."], "caution": "Some of these results are doubtful; see the notes after them.", "structure": {"cell": {"a": 4.734, "c": 10.806}, "sites": [["Sr", "2d", "1/3", "2/3", 0.1782], ["Te", "1a", 0, 0, 0], ["I", "2d", "1/3", "2/3", 0.655]], "relaxed_in": "r²SCAN+rVV10", "starting_structure": "a calculated one from the Alexandria database"}, "values": {"conductivity_W_per_m_K": 1.9, "conductivity_by_axis_W_per_m_K": {"a": 2.6, "b": 2.6, "c": 0.65}, "isotopically_pure_conductivity_W_per_m_K": 1.9, "conductivity_in_100_nm_grains_W_per_m_K": 1.4, "conductivity_by_axis_within_one_100_nm_grain_W_per_m_K": {"a": 1.9, "b": 1.9, "c": 0.47}, "frequency_below_which_heat_is_carried_in_100_nm_grains_cm-1": {"50%": 38, "90%": 86}, "percent_of_heat_by_the_lowest_three_branches_in_100_nm_grains": 73, "lattice_thermal_diffusivity_mm2_per_s": 2.0, "isochoric_heat_capacity_MJ_per_m3_K": 0.97, "heat_carriers": {"median_free_path_nm": 25, "median_speed_km_per_s": 1.3, "median_lifetime_ps": 17, "percent_of_heat_capacity_that_carries_half_the_heat": 3.8}, "heat_carriers_along_the_best_direction": {"median_speed_km_per_s": 1.1, "median_lifetime_ps": 17, "percent_of_heat_capacity_that_carries_half_the_heat": 2.5}, "heat_carriers_along_the_worst_direction": {"median_speed_km_per_s": 0.52, "median_lifetime_ps": 20, "percent_of_heat_capacity_that_carries_half_the_heat": 1.5}, "frequency_below_which_heat_is_carried_cm-1": {"50%": 33, "90%": 65}, "percent_of_heat_by_frequency_cm-1": {"0 to 20": 23, "20 to 40": 38, "40 to 60": 26, "60 to 80": 4, "80 to 100": 3, "100 to 120": 2, "over 120": 4}, "percent_of_heat_by_branch": {"1": 22, "2": 31, "3": 26, "4": 4, "5": 5, "6": 4, "7 to 15": 9}, "modes_that_carry_the_most_heat": [{"branch": 3, "at": "q = (1/19, 0, 0)", "equivalent_wavevectors": 6, "frequency_cm-1": 12, "speed_km_per_s": 2.8, "lifetime_ps": 74, "percent_of_heat": 2.8}, {"branch": 2, "at": "q = (1/19, 0, 0)", "equivalent_wavevectors": 6, "frequency_cm-1": 7, "speed_km_per_s": 1.6, "lifetime_ps": 180, "percent_of_heat": 2.2}, {"branch": 3, "at": "q = (1/19, 1/19, 0)", "equivalent_wavevectors": 6, "frequency_cm-1": 21, "speed_km_per_s": 2.7, "lifetime_ps": 52, "percent_of_heat": 1.4}, {"branch": 3, "at": "q = (1/19, 1/19, 1/7)", "equivalent_wavevectors": 12, "frequency_cm-1": 22, "speed_km_per_s": 2.5, "lifetime_ps": 31, "percent_of_heat": 1.3}, {"branch": 3, "at": "q = (1/19, 0, 1/7)", "equivalent_wavevectors": 6, "frequency_cm-1": 15, "speed_km_per_s": 2.4, "lifetime_ps": 52, "percent_of_heat": 1.3}, {"branch": 2, "at": "q = (0, 1/19, 1/7)", "equivalent_wavevectors": 6, "frequency_cm-1": 9, "speed_km_per_s": 1.4, "lifetime_ps": 140, "percent_of_heat": 1.2}, {"branch": 1, "at": "q = (0, 1/19, 1/7)", "equivalent_wavevectors": 6, "frequency_cm-1": 8, "speed_km_per_s": 1.3, "lifetime_ps": 140, "percent_of_heat": 1.0}, {"branch": 3, "at": "q = (0, 1/19, 1/7)", "equivalent_wavevectors": 6, "frequency_cm-1": 15, "speed_km_per_s": 2.4, "lifetime_ps": 33, "percent_of_heat": 0.8}], "heat_capacity_weighted_anharmonic_linewidth_percent_of_frequency": 1.4, "cubic_forces_at_classical_thermal_displacements_percent_of_harmonic": 24, "four_phonon_percent_of_heat_carrying_phonons_scattering": 13, "tunnelling_percent_of_conductivity": 3}, "ground_state": {"method": "r²SCAN+rVV10", "program": "dft", "energy_above_hull_meV_per_atom": 9, "magnetic_order": "none"}, "notes_on_the_results": {"notes": ["The conductivity would be 18% higher without four-phonon scattering, and 8% lower in the relaxation-time approximation.", "Our own correction for the longest sound waves, which phono3py's mesh samples poorly, gives 5% of the conductivity.", "The grains' walls are taken to scatter every phonon. The conductivity in grains includes 0.05 W/(m K) of tunnelling, which was calculated again with the walls' scattering added to the modes' widths. The values by axis within one grain include tunnelling.", "By the fitted force constants, the lowest optical mode at Γ is 46 cm⁻¹, moving the atoms mostly perpendicular to c, with 75% of its kinetic energy on I and 25% on Sr; and the lowest mode of the waves that double the cell, at A, is 14 cm⁻¹, moving the atoms mostly perpendicular to c, with 43% of its kinetic energy on I, 33% on Sr and 25% on Te. Under 40 cm⁻¹ the fit can be off by tens of cm⁻¹, and can hide a weak instability. A mode can be low because its atoms are heavy, so these shares needn't show which atom is held most loosely.", "A separate calculation of its harmonic spectrum, by frozen waves, found no imaginary mode at its own wavevectors.", "The remaining notes are on the crystal's structure and ground state.", "The crystal's relaxation began in space group C2/m with 5 atoms in the primitive cell, and ended within 0.03 Å of the higher symmetry of space group P-3m1."]}, "run_times": {"this_property": ["Drawing of randomly displaced supercells: 1 s on 4 vCPUs (AMD EPYC).", "r²SCAN+rVV10 single point, 112 runs: from 12 s (25 atoms, 2 k-points) to 44 s (25 atoms, 6 k-points) on 4 vCPUs (Intel Xeon), summing to 39 min.", "r²SCAN+rVV10 single point, 6 runs (30 atoms): from 5 s (6 k-points) to 22 s (2×2×2 k-mesh) on 16 vCPUs, summing to 72 s.", "r²SCAN DFPT permittivity and Born charges with their ground state (5 atoms, 50 k-points, further k-points of its own for the field's response): 78 s on 4 vCPUs (Intel Xeon).", "phono3py and FourPhonon, phonon Boltzmann transport with three-phonon scattering and randomly sampled four-phonon processes, after a fit of force constants to given forces (5 atoms, 2,527 three-phonon q-points): 3.3 min on 16 vCPUs (AMD EPYC).", "Together these used 3.9 vCPU-hours."]}}